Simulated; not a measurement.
{"material": "amorphous Si₉₂Ca₈ oxynitride with 28% N", "nominal_atomic_percent": {"Ca": 2.98, "N": 17.57, "O": 45.18, "Si": 34.27}, "how_its_cells_were_made": "The learned potential PET-MAD-S 1.6 cooled 6 melts of about 102 atoms (starting temperature 4000 to 4300 K) at 88 to 95 K/ps, with its pressure corrected to DFT's, to 45% of their starting temperature, and then to 300 K in a few ps. VASP, in r²SCAN+rVV10 without spin, then relaxed each glass's atoms and volume at 0 K. Springs kept the hot anions from pairing. So fast a quench leaves more disorder than a real glass has, and the composition may really crystallise or unmix.", "cells": 6, "density": {"method": "The volume that VASP's r²SCAN+rVV10 gave after the learned potential's quench.", "known_error": "It was 4% from the measured density (root mean square) in 45 oxide glasses and dense films.", "g_per_cm3": 2.49}, "thermal_conductivity": {"method": "Calculated by the harmonic theory of Allen and Feldman, in r²SCAN+rVV10 without spin, by our plane-wave PAW DFT code. That relaxed each cell's atoms again at its volume, to 0.003 eV/Å, and found its force constants by perturbation theory, at 500 eV and Γ. They were interpolated to 4×4×4 wavevectors, with the long-ranged forces of the Born charges. A mode's diffusivity sums its couplings to the others by the heat flux, and we gave that sum's delta function a Gaussian's standard deviation of 1.5 to 1.6 meV, which is four spacings of the lower half of the modes. The modes have Bose–Einstein statistics, and the structure is frozen at every temperature. Anharmonicity, the long free paths of sound waves, any electrons' heat and a film's interfaces are left out.", "known_error": "It usually reads low, and it failed its check on films. For about 55 bulk oxide glasses at room temperature, it gave a median 0.8 of the measured value, and 0.65 to 1.1 for eight in ten. About a quarter of those were measured as diffusivities, which we multiplied by our own heat capacities. For 19 oxide and nitride films the median was 0.8 too, but that range was 0.5 to 1.6, and it predicted the changes between one laboratory's films no better than assuming none. In–Zn and In–Ga–Zn oxides read 0.45 to 0.75, and no oxide of Hf or Zr could be checked. Other temperatures are nearly unchecked, and the cold values can be much lower still, as Si₃N₄'s was at 100 K.", "numerical_tests": "In tests on three to fourteen oxide cells each, other k-points, a higher cutoff or HSE06 moved the value at 300 K by under 2%. Twice the atoms moved Al₂O₃'s by 2%, and SiO₂'s by −1 ± 8%. VASP's force constants, with our own sum, agreed within 3% in two cells.", "at_300_k_w_per_m_k": 0.955, "its_standard_error_over_the_cells": 0.01, "by_cell_at_300_k_w_per_m_k": {"1": 0.928, "2": 0.974, "3": 0.925, "4": 0.955, "5": 0.992, "6": 0.957}, "thermal_diffusivity_at_300_k_mm2_per_s": 0.536, "by_temperature_w_per_m_k": {"100 K": 0.432, "150 K": 0.629, "200 K": 0.772, "250 K": 0.876, "300 K": 0.955, "400 K": 1.06, "500 K": 1.13, "600 K": 1.17}}, "minimum_thermal_conductivity": {"method": "Cahill and Pohl's formula, for comparison, with the speeds of sound from Voigt's averages of VASP's r²SCAN+rVV10 elastic constants. For those a learned potential proposed how the ions follow a strain.", "known_error": "For about 75 oxides and nitrides, the value at 300 K was a median 1.0 times the measured one, and 0.7 to 1.6 for eight in ten. Such cells' Young's moduli average about a fifth under the measured ones, so the speeds are probably a tenth low.", "longitudinal_and_transverse_speeds_km_per_s": [6.79, 4.01], "at_300_k_w_per_m_k": 1.2, "at_high_temperature_w_per_m_k": 1.4}, "thermodynamics": {"method": "Our harmonic sums over the same r²SCAN+rVV10 modes of our DFT code, at constant volume.", "known_error": "They weren't checked against measurements. They leave out anharmonicity, expansion, the glass transition and the configurational entropy.", "heat_capacity_j_per_g_k": {"100 K": 0.234, "150 K": 0.384, "200 K": 0.513, "250 K": 0.623, "300 K": 0.716, "400 K": 0.858, "500 K": 0.953, "600 K": 1.02}, "vibrational_entropy_at_300_k_j_per_k_and_mole_of_atoms": 13.1, "zero_point_energy_mev_per_atom": 104.0}, "vibrations": {"method": "Our sums over the same harmonic r²SCAN+rVV10 modes and Allen–Feldman diffusivities of our DFT code, with the cells pooled. A participation ratio is 1 where all atoms share a mode's energy equally.", "known_error": "They weren't checked against measurements. In four cells of various glasses, VASP's wavenumbers agreed within about 5 cm⁻¹ (root mean square). So small a cell describes the lowest band poorly, and overstates a localised mode's participation ratio.", "columns": ["per cent of the modes", "their mean diffusivity in mm²/s", "per cent of the conductivity at 300 K", "their mean participation ratio at Γ", "per cent of the infrared intensity at Γ, by the Born charges of every cell"], "by_wavenumber_per_cm": {"0 to 100": [4.4, 1.01, 13.8, 0.31, 0.2], "100 to 200": [10.8, 0.778, 25.5, 0.43, 0.8], "200 to 300": [12.1, 0.618, 21.1, 0.46, 1.2], "300 to 400": [13.2, 0.518, 17.3, 0.49, 4.0], "400 to 500": [11.7, 0.399, 10.2, 0.47, 8.1], "500 to 600": [6.2, 0.303, 3.5, 0.38, 3.6], "600 to 700": [6.0, 0.319, 2.9, 0.32, 4.1], "700 to 800": [7.8, 0.256, 2.4, 0.31, 7.7], "800 to 900": [6.8, 0.181, 1.2, 0.23, 14.7], "900 to 1000": [6.3, 0.149, 0.7, 0.15, 21.3], "1000 to 1100": [7.2, 0.224, 0.9, 0.2, 21.0], "1100 to 1200": [5.2, 0.241, 0.5, 0.15, 9.9], "1200 to 1300": [2.1, 0.156, 0.1, 0.07, 2.9], "1300 to 1400": [0.2, 0.024, 0.0, 0.02, 0.4]}}, "dielectric_response": {"method": "Perturbation theory in r²SCAN+rVV10 by our DFT code, on a shifted 2×2×2 mesh, with the ions' part from the harmonic modes at Γ. One soft mode can dominate that part in a cell, so these are medians over every cell.", "known_error": "These weren't themselves checked against measurements. In 356 oxide cells both constants were a median 2% above those of a method in VASP, whose static constant erred by about 25% against measured oxides. That one was 1.6 to 1.8 times too high for five of nine films with much La or Zr, and only 0.4 to 0.6 of the four highest measured constants, those of Nb₂O₅, SrTa₂O₆, LaLuO₃ and a bismuth borate.", "electronic_dielectric_constant": 2.64, "static_dielectric_constant": 5.55, "mean_born_charges_e": {"Ca": 2.36, "N": -2.05, "O": -1.74, "Si": 3.14}}, "run_times": ["r²SCAN+rVV10 relaxation, perturbation theory with a field and Allen–Feldman sums in our DFT code, 6 runs (102 atoms): 368 to 827 s each on 16 vCPUs (AMD EPYC, Intel Xeon)."]}